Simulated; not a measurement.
{"formula": "Mg5AgAu4", "space_group": "P4/mmm", "property": "optical response and colour of a metal", "method": {"name": "r²SCAN", "program": "dft", "known_error": "In our tests on 21 metals, its reflectance near 633 nm missed the measured one by 4 percentage points in the median, but by 19 to 28 in copper, TiN and AuAl₂, and in an earlier test by 38 in VN."}, "notes": ["The spectrum is that of independent particles, without local fields or spin–orbit coupling. The free electrons' damping isn't calculated, but taken as 0.1 eV. The transitions between bands are smeared by 0.1 eV, and their lifetimes, which would smooth peaks and dips, are left out.", "A reflectance is a flat surface's at normal incidence, and the colour is that of its mirror reflection in daylight. They and ε are means over polarisations. The film is free-standing and has that mean ε, and the sunlight is AM1.5G. The sphere is far smaller than the wavelength, and a value for a range is a mean over photon energy.", "r²SCAN puts the filled d bands of Au too high, so any transitions from them begin too low, in a true metal by some tenths of an eV.", "The lowest plasmon is taken as the first energy at which ε₁ rises through zero with an ε₂ under 2, or under 5 if that zero is sharp. The strongest peak of energy loss can lie far higher."], "structure": {"cell": {"a": 3.283, "c": 16.317}, "sites": [["Mg", "1a", 0, 0, 0], ["Mg", "2g", 0, 0, 0.1989], ["Mg", "2g", 0, 0, 0.3963], ["Ag", "1d", 0.5, 0.5, 0.5], ["Au", "2h", 0.5, 0.5, 0.0996], ["Au", "2h", 0.5, 0.5, 0.2993]], "relaxed_in": "r²SCAN", "starting_structure": "a calculated one from the Alexandria database"}, "values": {"unscreened_plasma_energy_of_free_electrons_eV": 8.3, "least_unscreened_plasma_energy_over_polarisations_eV": 8.19, "polarisation_of_plasmon_and_onset": "none, as they are those of the mean ε", "lowest_plasmon_eV": 7.71, "interband_onset_eV": null, "reflectance_percent": {"450 nm": 87, "550 nm": 87, "633 nm": 85, "650 nm": 84}, "permittivity_at_633_nm": {"ε1": -29, "ε2": 15}, "interband_ε2": {"0.5 eV": 33, "0.75 eV": 19, "1 eV": 20, "1.25 eV": 24, "1.5 eV": 31, "2 eV": 13, "3 eV": 2.6, "5 eV": 2.9}, "plasmonic_quality_−ε1/ε2_at_633_nm": 1.9, "colour_CIELAB": {"L*": 94, "a*": -1, "b*": 0, "C*": 1}, "sunlight_absorbed_by_an_opaque_piece_percent": 14, "daylight_through_a_10_nm_film_percent": 23, "width_of_hyperbolic_range_eV": 0.0, "absorption_of_a_small_sphere_in_water_um2_per_um3": {"400 to 700 nm": 7.6, "700 to 1350 nm": 2.2}, "mean_interband_ε2_from_800_to_2500_nm": 24}, "ground_state": {"method": "r²SCAN", "program": "dft", "energy_above_hull_meV_per_atom": 7, "magnetic_order": "none"}, "notes_on_the_results": {"notes": ["The free electrons' plasma energy is 8.30 eV (8.4 across c and 8.2 along c). With the transitions between bands, the lowest plasmon lies at 7.71 eV, where the mean ε₁ rises through zero and ε₂, with the free electrons' part, is 1.8.", "Up to 8 eV, the mean ε₂ of the transitions between bands has local peaks of 31 at 1.5 eV and 3.5 at 5.4 eV. It is already over 1 at 0.3 eV, the lowest energy that is looked at, so no onset is given. A clear window, in which it stays under 1 just above the plasmon, is looked for only where the plasmon lies under 5 eV.", "Between 0.5 and 5 eV, a small sphere of it in water absorbs with its most prominent peak at 4.08 eV, where its cross-section for each volume is 267 μm² per μm³ and ε is −3.3 + 1.6i. The sphere's plasmon needs ε₁ near −3.5 and a small ε₂."]}, "run_times": {"this_property": ["r²SCAN single point with independent-particle optics (10 atoms, 507 k-points, 128 bands, k·p interpolation between the k-points): 97 s on 4 vCPUs (AMD EPYC)."]}}